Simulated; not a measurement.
{"formula": "LaPt10Bi", "space_group": "Pmmm", "property": "optical response and colour of a metal", "method": {"name": "r²SCAN", "program": "dft", "known_error": "In our tests on 21 metals, its reflectance near 633 nm missed the measured one by 4 percentage points in the median, but by 19 to 28 in copper, TiN and AuAl₂, and in an earlier test by 38 in VN."}, "notes": ["The spectrum is that of independent particles, without local fields or spin–orbit coupling. The free electrons' damping isn't calculated, but taken as 0.1 eV. The transitions between bands are smeared by 0.1 eV, and their lifetimes, which would smooth peaks and dips, are left out.", "A reflectance is a flat surface's at normal incidence, and the colour is that of its mirror reflection in daylight. They and ε are means over polarisations. The film is free-standing and has that mean ε, and the sunlight is AM1.5G. The sphere is far smaller than the wavelength, and a value for a range is a mean over photon energy.", "r²SCAN misplaces the f levels of La, so the transitions from or to them are unreliable.", "The lowest plasmon is taken as the first energy at which ε₁ rises through zero with an ε₂ under 2, or under 5 if that zero is sharp. The strongest peak of energy loss can lie far higher. Over 8 eV ε₁ often grazes zero, so the plasmon can be many eV wide, and another zero could have counted. Its energy hasn't been tested against measurement."], "structure": {"cell": {"a": 4.442, "b": 5.375, "c": 9.298}, "sites": [["La", "1a", 0, 0, 0], ["Pt", "1d", 0.5, 0, 0.5], ["Pt", "1f", 0.5, 0.5, 0], ["Pt", "2q", 0, 0, 0.3379], ["Pt", "2r", 0, 0.5, 0.1735], ["Pt", "4v", 0.5, 0.2476, 0.2479], ["Bi", "1g", 0, 0.5, 0.5]], "relaxed_in": "r²SCAN", "starting_structure": "a calculated one from the Alexandria database"}, "values": {"unscreened_plasma_energy_of_free_electrons_eV": 4.18, "least_unscreened_plasma_energy_over_polarisations_eV": 3.66, "polarisation_of_plasmon_and_onset": "along a", "lowest_plasmon_eV": 21.87, "interband_onset_eV": null, "reflectance_percent": {"450 nm": 59, "550 nm": 61, "633 nm": 63, "650 nm": 64}, "permittivity_at_633_nm": {"ε1": -6.3, "ε2": 26}, "interband_ε2": {"0.5 eV": 106, "0.75 eV": 64, "1 eV": 48, "1.25 eV": 38, "1.5 eV": 30, "2 eV": 25, "3 eV": 16, "5 eV": 6.6}, "plasmonic_quality_−ε1/ε2_at_633_nm": 0.25, "colour_CIELAB": {"L*": 82, "a*": 1, "b*": 2, "C*": 2}, "sunlight_absorbed_by_an_opaque_piece_percent": 34, "daylight_through_a_10_nm_film_percent": 18, "width_of_hyperbolic_range_eV": 0.0, "absorption_of_a_small_sphere_in_water_um2_per_um3": {"400 to 700 nm": 13, "700 to 1350 nm": 3.9}, "mean_interband_ε2_from_800_to_2500_nm": 53}, "ground_state": {"method": "r²SCAN", "program": "dft", "energy_above_hull_meV_per_atom": 48, "magnetic_order": "none"}, "notes_on_the_results": {"notes": ["The free electrons' plasma energy is 4.18 eV (5.0 along a, 3.7 along b and 3.8 along c). The plasmon is given for light polarised along a, where the crystal conducts best. That polarisation's ε₁ first rises through zero at 6.63 eV, but with an ε₂ of 4.5 that is too damped to count as a plasmon. With such a loss a zero counts only if its width is under a fifth of its energy, and this one's width is 3.65 eV. The lowest zero that is sharp, or has little loss, is the plasmon at 21.87 eV.", "For light polarised along a, the ε₂ of the transitions between bands is already over 1 at 0.3 eV, the lowest energy that is looked at, so no onset is given. A clear window, in which it stays under 1 just above the plasmon, is looked for only where the plasmon lies under 5 eV.", "At 633 nm, depending on the polarisation, it reflects 68% along a, 62% along b and 60% along c, a contrast of 8 points.", "The absorption of a small sphere of it in water has no strong, clear peak between 0.5 and 5 eV, but rises to 79 μm² per μm³ by 5 eV. The sphere's plasmon needs ε₁ near −3.5 and a small ε₂.", "From 6.63 eV to 6.86 eV, ε₁ is negative for one polarisation and positive for another, and that is the widest of several such stretches. But to count as hyperbolic it has to be larger in size than ε₂ in both, and no such range is 0.05 eV wide. Within that stretch it comes nearest at 6.76 eV, where ε is 0.21 + 4.8i along a, −0.92 + 4.7i along b and −2.0 + 5.0i along c."]}, "run_times": {"this_property": ["r²SCAN single point with independent-particle optics (12 atoms, 280 k-points, 140-point k-mesh for the optics, 232 bands, k·p interpolation between the k-points): 4.1 min on 4 vCPUs (Intel Xeon)."]}}